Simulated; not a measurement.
{"formula": "GaAlAs2", "space_group": "P-4m2", "property": "point defect", "of": {"defect": "Mg on Ga's site"}, "method": {"name": "DD-RSH-CAM supercell at one k-point, with the atoms relaxed from where r²SCAN left them after a search in PBEsol, and corrected for its size, with r²SCAN's changes of energy in a larger supercell of 96 atoms", "program": "VASP 6.6.1, with our DFT code for the band gap and the permittivities, and pydefect 0.10.1 for the correction", "known_error": "Four deep acceptors' levels were 0.4 to 1.2 eV deeper than measured; those tests had no larger supercell and no relaxation in the hybrid."}, "notes": ["Charges from +1 to −1 were calculated, in a supercell of 48 atoms whose images lie 10.6 Å apart. There, at one mean-value k-point, away from Γ, VASP relaxed seven defect structures with PBEsol, and then, with r²SCAN, the best at each charge that the defect held. A relaxation stops, often at its first step in the second functional, once it is predicted to gain under 4 meV more in the first or 8 meV in the second, and that gain is counted. One that runs out of steps may have up to 50 meV left. The size correction (after Kumagai and Oba) uses a static permittivity of 11.7 to 11.8 by axis.", "Only the nearest neighbours are listed, so longer bonds may be left out.", "A shallow level's depth isn't the hybrid's own, since the model takes its mass and permittivity from the study in r²SCAN.", "The remaining notes are on the crystal's structure and ground state.", "The gap in r²SCAN is typically 20 to 30% too narrow, by our tests."], "caution": "Some of these results are doubtful; see the notes after them.", "structure": {"cell": {"a": 4.013, "c": 5.668}, "sites": [["Ga", "1a", 0, 0, 0], ["Al", "1c", 0.5, 0.5, 0.5], ["As", "2g", 0, 0.5, 0.2507]], "relaxed_in": "r²SCAN", "starting_structure": "an ordered model of a disordered alloy, made by putting other elements into a structure from the Materials Project or the Crystallography Open Database and relaxing it with the learned potential PET-OMat"}, "values": {"host_band_gap_eV": 2.01, "stable_charges": [0, -1], "transition_levels": [{"charges": "0/-1", "above_valence_band_eV": 0.04, "below_conduction_band_eV": 1.97, "kind": "shallow acceptor"}]}, "ground_state": {"method": "r²SCAN", "program": "our DFT code", "energy_above_hull_meV_per_atom": 4, "magnetic_order": "none"}, "notes_on_the_results": {"notes": ["VASP then relaxed the perfect cell and two of the defect's structures in DD-RSH-CAM, on the same lattice. The perfect cell's atoms moved by up to 0.02 Å, which gained 0.01 eV, and the defect's structures were given the same moves beforehand. The valence-band top is the perfect cell's highest level, moved by r²SCAN's step from its k-point to the true top. The gap of 2.01 eV is DD-RSH-CAM's by our DFT code on r²SCAN's structure, plus the 0.01 eV by which relaxing widened it at the cell's k-point. DD-RSH-CAM's share of exact exchange falls from 100% at short range to 10% at long range, which is the inverse of the crystal's electronic permittivity, and is half way between at 0.4 Å.", "With r²SCAN, VASP also relaxed the states that are stable or nearly so in a larger supercell, of 96 atoms whose images lie 13.9 Å apart, and corrected them likewise. That changed their energies by −0.01 eV at −1. DD-RSH-CAM wasn't run in that cell, and its energies at those charges are given the same changes.", "As the Fermi level rises through the gap, the defect's charge goes from 0 to −1. (0/−1) is shallow: no deeper state of its hole was found, and a hydrogen-like model with a calculated band mass of 0.39 free-electron masses binds it by roughly 0.038 eV. No positive state was found to be stable in the gap.", "Counting from the valence-band top, the study from r²SCAN's energies, in HSE06's gap of 1.8 eV, has (0/−1) shallow, about 0.038 eV from the valence-band top by a hydrogen-like model.", "At a charge of −1, it has 4 As at 2.54 Å, where Ga had 4 As at 2.46 Å.", "In DD-RSH-CAM some of the charge is in a band at a charge of 0, so that state is left out.", "The defect's own relaxation in DD-RSH-CAM gained 0.00 eV at −1.", "These further numbers aren't settled. A state at a charge of 0 isn't counted, since some of the charge is in a band. If it is counted, then by DD-RSH-CAM's own states, at 0 and −1, (0/−1) lies 0.30 eV above the valence-band top. The energy of so spread a hole depends on the cell. At its one k-point, the perfect crystal's highest filled level lies 0.13 eV below the valence-band top, and the hole gains up to 0.19 eV by exchange with itself.", "Another form of this crystal is 1 meV per atom lower, so this one may be unstable to a distortion that this supercell can't hold."]}, "run_times": {"this_property": ["Our DFT code, r²SCAN DFPT permittivity and Born charges with their ground state (4 atoms, 150 k-points, 968-point k-mesh for the density and further k-points of its own for the field's response): 30 s on 4 vCPUs (AMD EPYC).", "Our DFT code, RPA@r²SCAN dielectric matrix at one q-point with its ground state (4 atoms, 4 k-points, 819 empty bands, 150 eV screening cutoff): 9 s on 4 vCPUs (AMD EPYC).", "Our DFT code, DD-RSH-CAM single point (4 atoms, 245 k-points): 17 s on 16 vCPUs (AMD EPYC).", "Our DFT code, DD-RSH-CAM's screened stand-in single point with band energies (4 atoms, 245 k-points, bands at 2 k-points): 36 s on 16 vCPUs (AMD EPYC).", "Our DFT code, r²SCAN single point (4 atoms, 96 k-points): 5 s on 4 vCPUs (AMD EPYC).", "Our DFT code, HSE06 single point with band energies (4 atoms, 245 k-points, bands at 2 k-points): 21 s on 16 vCPUs (AMD EPYC).", "Our DFT code, r²SCAN single point with band energies (4 atoms, 245 k-points, bands at 4 k-points): 5 s on 4 vCPUs (AMD EPYC).", "Our DFT code, r²SCAN DFPT Γ-point phonons, permittivity and Born charges with their ground state (4 atoms, 150 k-points, 968-point k-mesh for the density and further k-points of its own for the field's response): 52 s on 4 vCPUs (AMD EPYC).", "pydefect, finite-size charge corrections, 8 runs: 2 s each on 4 vCPUs (AMD EPYC), summing to 16 s.", "Its runs, timed or not, include those on the perfect crystal, and the semilocal search for the defect's structures."]}}